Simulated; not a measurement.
{"material": "amorphous SiO₂/largely crystalline HfO₂ with an oxide layer of 75% Sc and 25% Ag", "family": "dipole layers between amorphous silica and largely crystalline hafnia", "design": {"dopant": "Sc", "codopant": "Ag", "share": 25}, "added_cations_1e14_per_cm2": {"Ag": 1.81, "Sc": 5.44}, "method": "Learned potentials made this structure. NEP89 quenched the two films, and PET-MAD relaxed them, and then, with every mass set to 25 u, melted the middle of the stack at 5000 K, held it at 3200 K for 4.5 ps, cooled it to 1400 K in 9 ps and then to 100 K, and relaxed it. r²SCAN at 500 eV (PAW, Γ point, dipole correction) then relaxed it for up to 12 steps, towards 0.12 eV/Å. Atoms tagged 0 stayed where the potentials put them, and those tagged 2 moved as one body. The undoped stacks' and crystalline oxides' values were calculated beforehand in the DFT code, with the same PAW files. A threshold shift is the vacuum step of a blank, which is the same stack with a layer of HfO₂, less this stack's.", "check_against_measurements": "This method missed its check: for six elements, differences between mean shifts were 0.32 V off, where 0.25 was allowed and predicting no change gives 0.44. That supports a large change's direction, and not its size. The other quantities are unchecked. No measured shift was compared for Ag. Measured with Sc alone, in other stacks: −0.05 V for a whole film of its oxide, with fixed charge taken out (Adachi et al., ECS Transactions 11(4), 157, 2007).", "limits": "There is no silicon channel, gate metal or fixed charge, and the layer was put at the interface by hand. The potentials have no explicit long-range electrostatics. PET-MAD's energies favour large dipoles more than r²SCAN's do, so it probably exaggerates differences between layers. The slab's free faces can set its gap. The melt's height is fixed by an assumed volume for each oxide, which the added thickness mostly repeats.", "note": "This is one small glass. Its step scatters from glass to glass by 0.6 to 1.2 V, depending on the layer, so only the mean of many is a prediction. A state's shares are as the DFT code divides it among the atoms, and another division would give other shares.", "zero_of_the_shifts": "The blank only adds HfO₂ to HfO₂, which should shift nothing, yet its vacuum step lies 0.26 ± 0.05 V from that of the stack with no layer, for an unknown cause. So the zero of these shifts is unsure by about that much, and those from the blank were mostly more negative than the measured ones.", "threshold_shift_of_all_cells_V": {"mean": -0.388, "standard_error": 0.074, "cells": 125, "mean_from_the_stack_with_no_layer": -0.122}, "r2SCAN": {"vacuum_step_hafnia_less_silica_eV": -0.84, "slab_gap_eV": 3.538, "highest_filled_state_shares": {"O": 0.4, "Si": 0.01, "Hf": 0.0, "Sc": 0.02, "Ag": 0.56}, "lowest_empty_state_shares": {"O": 0.4, "Si": 0.03, "Hf": 0.02, "Sc": 0.2, "Ag": 0.35}, "threshold_shift_V": -0.45, "largest_force_left_eV_per_angstrom": 0.086, "dopants": {"Ag": {"effective_coordination_number": 2.17, "oxygen_bond_angstrom": 2.203, "share_of_its_oxygens_on_Si": 0.8, "share_of_its_oxygens_on_Hf": 0.2}, "Sc": {"effective_coordination_number": 4.63, "oxygen_bond_angstrom": 2.053, "share_of_its_oxygens_on_Si": 0.7, "share_of_its_oxygens_on_Hf": 0.35}}, "Si_O_Si_bridges": 40, "oxygens_on_one_Si": 17, "O_O_bonds": 0}, "structure_from_the_learned_potentials": {"cell_angstrom": [10.5, 10.5, 29.0], "elements": "O Si O Si O O O Si Si Si Si O O O O O O O Si O O O O O O O O Si Si O O O Si Si Si Si O O O O O Si O Si Si O O Si O O O Si Si Si O O Si O O O O O O O O O O Si Si O O Si O O O Hf Hf O O O O Hf Hf O O Hf O O O Hf Hf O Hf O O O O O O Hf Hf Hf O Hf Hf O O O O O O O O O Hf Hf Hf O O O O Hf Hf O O O Hf O O Hf O Hf Hf O Hf O O O O Hf O O O O O O Sc Sc Sc O O Ag Ag O Sc O O O Sc O Sc O", "tags": "000111001000100001110011001000101100001100001110000111111100111110111110122111221122221221111121112222111211111111122221222222111121212122122222111111111111111111", "positions_angstrom": [[5.39, 8.342, 6.086], [2.246, 3.444, 6.17], [2.34, 6.485, 8.154], [3.858, 7.517, 11.251], [9.176, 5.214, 10.889], [8.92, 10.021, 13.862], [1.194, 2.421, 5.452], [0.856, 8.887, 6.668], [7.964, 4.296, 10.298], [4.861, 2.137, 6.784], [2.404, 6.354, 6.525], [0.125, 1.775, 7.778], [9.825, 10.032, 10.489], [1.341, 10.381, 6.231], [5.27, 7.155, 8.402], [6.27, 3.005, 6.796], [5.158, 4.375, 8.645], [3.426, 3.553, 10.592], [0.492, 0.615, 10.986], [7.197, 0.985, 15.74], [3.773, 2.955, 5.878], [7.704, 4.504, 8.68], [8.228, 9.32, 17.874], [4.02, 5.936, 11.096], [3.962, 6.274, 6.156], [1.108, 8.76, 8.266], [2.445, 7.891, 10.463], [6.443, 4.4, 7.649], [5.823, 9.786, 6.7], [7.312, 9.922, 6.111], [7.309, 0.259, 10.608], [1.628, 7.661, 5.93], [7.294, 4.853, 12.923], [7.01, 1.73, 11.224], [0.986, 2.712, 8.758], [5.941, 8.342, 9.257], [6.418, 5.698, 6.657], [5.719, 9.681, 8.328], [0.968, 10.165, 14.049], [6.183, 4.162, 13.922], [4.353, 1.982, 8.336], [0.433, 1.247, 6.274], [5.031, 0.62, 6.226], [8.786, 10.09, 6.664], [5.571, 8.199, 15.918], [5.098, 8.351, 10.655], [2.244, 7.716, 16.085], [1.553, 7.498, 9.168], [9.752, 8.802, 6.401], [9.444, 0.815, 5.812], [1.853, 4.984, 5.835], [3.007, 4.769, 11.644], [0.174, 5.216, 10.324], [0.155, 2.038, 16.467], [3.467, 7.893, 12.797], [0.961, 7.433, 13.925], [10.136, 0.588, 13.774], [5.654, 2.323, 10.552], [0.121, 3.906, 9.405], [8.699, 10.322, 8.279], [7.546, 8.41, 9.648], [6.817, 4.814, 11.352], [3.012, 4.891, 13.262], [0.257, 6.693, 9.662], [1.171, 1.723, 10.016], [2.088, 3.343, 7.769], [1.412, 5.073, 11.34], [8.366, 9.86, 9.774], [4.62, 3.08, 9.555], [8.177, 2.716, 10.63], [10.322, 1.313, 12.32], [5.295, 6.881, 6.8], [6.08, 7.565, 19.837], [7.813, 0.525, 23.544], [7.484, 9.275, 21.73], [4.645, 5.744, 19.39], [7.511, 0.721, 17.83], [0.834, 7.527, 19.894], [10.253, 0.53, 23.493], [4.956, 9.282, 21.534], [2.983, 9.362, 18.062], [2.054, 4.08, 18.144], [1.122, 4.025, 22.019], [2.562, 4.024, 23.545], [5.003, 7.53, 23.492], [8.958, 5.775, 23.119], [0.969, 0.557, 16.538], [7.812, 4.025, 23.548], [2.235, 2.275, 21.731], [9.938, 2.283, 19.508], [7.331, 7.515, 18.202], [3.384, 2.271, 17.829], [7.337, 4.206, 18.16], [3.647, 0.597, 19.793], [2.562, 0.524, 23.545], [1.737, 10.234, 11.399], [7.083, 7.513, 16.051], [0.837, 0.402, 19.842], [7.485, 2.277, 21.732], [3.707, 5.775, 23.12], [3.708, 9.274, 23.119], [6.372, 4.027, 22.02], [3.282, 5.71, 17.794], [9.97, 5.836, 19.429], [9.842, 9.255, 19.382], [2.234, 9.275, 21.731], [3.565, 4.001, 19.624], [4.726, 6.871, 15.375], [8.832, 3.951, 19.518], [0.798, 5.75, 17.941], [0.885, 2.31, 18.164], [6.088, 4.108, 19.886], [6.33, 2.407, 18.013], [6.003, 5.734, 17.822], [4.778, 2.303, 19.371], [1.121, 0.525, 22.02], [8.958, 2.276, 23.121], [10.253, 4.031, 23.489], [10.207, 2.282, 21.535], [8.794, 0.637, 19.514], [7.813, 7.525, 23.544], [1.122, 7.526, 22.017], [8.958, 9.275, 23.12], [2.562, 7.524, 23.543], [10.206, 9.284, 21.533], [10.206, 5.784, 21.534], [4.62, 9.263, 19.382], [0.361, 8.714, 17.711], [9.163, 2.046, 17.368], [2.088, 7.425, 18.156], [2.235, 5.774, 21.73], [2.206, 0.67, 18.328], [6.372, 7.525, 22.019], [6.111, 0.315, 19.453], [6.371, 0.525, 22.018], [8.544, 5.904, 17.944], [7.485, 5.774, 21.733], [10.253, 7.53, 23.49], [3.555, 7.471, 19.635], [3.707, 2.274, 23.121], [4.957, 2.281, 21.536], [5.002, 4.029, 23.492], [5.003, 0.527, 23.491], [4.956, 5.784, 21.535], [0.864, 4.09, 19.894], [6.939, 1.54, 12.851], [6.437, 5.652, 15.386], [6.982, 10.399, 14.131], [2.889, 6.609, 14.436], [9.884, 1.786, 14.892], [0.963, 3.45, 16.143], [9.462, 6.851, 13.798], [0.317, 4.277, 14.137], [8.786, 7.587, 19.731], [7.677, 2.791, 14.683], [8.621, 3.969, 13.308], [7.42, 6.324, 13.61], [7.511, 4.112, 16.144], [0.815, 8.999, 15.774], [5.468, 8.674, 17.504], [1.663, 8.827, 12.649], [5.485, 9.351, 14.829]]}, "structure_after_r2SCAN": {"cell_angstrom": [10.5, 10.5, 29.0], "elements": "O Si O Si O O O Si Si Si Si O O O O O O O Si O O O O O O O O Si Si O O O Si Si Si Si O O O O O Si O Si Si O O Si O O O Si Si Si O O Si O O O O O O O O O O Si Si O O Si O O O Hf Hf O O O O Hf Hf O O Hf O O O Hf Hf O Hf O O O O O O Hf Hf Hf O Hf Hf O O O O O O O O O Hf Hf Hf O O O O Hf Hf O O O Hf O O Hf O Hf Hf O Hf O O O O Hf O O O O O O Sc Sc Sc O O Ag Ag O Sc O O O Sc O Sc O", "tags": "000111001000100001110011001000101100001100001110000111111100111110111110122111221122221221111121112222111211111111122221222222111121212122122222111111111111111111", "positions_angstrom": [[5.39, 8.342, 6.086], [2.246, 3.444, 6.17], [2.34, 6.485, 8.154], [3.89, 7.461, 11.219], [9.176, 5.204, 10.873], [9.016, 9.895, 13.772], [1.194, 2.421, 5.452], [0.856, 8.887, 6.668], [7.987, 4.261, 10.274], [4.861, 2.137, 6.784], [2.404, 6.354, 6.525], [0.125, 1.775, 7.778], [9.846, 9.951, 10.449], [1.341, 10.381, 6.231], [5.27, 7.155, 8.402], [6.27, 3.005, 6.796], [5.158, 4.375, 8.645], [3.428, 3.508, 10.568], [0.512, 0.56, 10.902], [7.236, 0.85, 15.579], [3.773, 2.955, 5.878], [7.704, 4.504, 8.68], [8.252, 9.212, 17.674], [4.048, 5.886, 11.044], [3.962, 6.274, 6.156], [1.108, 8.76, 8.266], [2.488, 7.857, 10.433], [6.443, 4.4, 7.649], [5.823, 9.786, 6.7], [7.312, 9.922, 6.111], [7.322, 0.205, 10.575], [1.628, 7.661, 5.93], [7.261, 4.78, 12.848], [7.038, 1.688, 11.162], [0.986, 2.712, 8.758], [5.941, 8.342, 9.257], [6.418, 5.698, 6.657], [5.719, 9.681, 8.328], [1.053, 10.16, 13.922], [6.143, 4.084, 13.824], [4.353, 1.982, 8.336], [0.433, 1.247, 6.274], [5.031, 0.62, 6.226], [8.786, 10.09, 6.664], [5.592, 8.128, 15.727], [5.122, 8.333, 10.66], [2.219, 7.657, 15.891], [1.553, 7.498, 9.168], [9.752, 8.802, 6.401], [9.444, 0.815, 5.812], [1.853, 4.984, 5.835], [3.023, 4.732, 11.605], [0.178, 5.221, 10.317], [0.155, 1.937, 16.299], [3.497, 7.828, 12.756], [0.923, 7.417, 13.748], [10.181, 0.519, 13.66], [5.674, 2.287, 10.521], [0.121, 3.906, 9.405], [8.699, 10.322, 8.279], [7.554, 8.369, 9.616], [6.798, 4.754, 11.277], [3.039, 4.817, 13.212], [0.253, 6.704, 9.666], [1.192, 1.708, 9.987], [2.088, 3.343, 7.769], [1.441, 5.082, 11.297], [8.382, 9.805, 9.754], [4.637, 3.067, 9.548], [8.202, 2.672, 10.563], [10.329, 1.256, 12.218], [5.295, 6.881, 6.8], [6.088, 7.437, 19.61], [7.831, 0.401, 23.315], [7.503, 9.151, 21.501], [4.658, 5.631, 19.162], [7.521, 0.598, 17.662], [0.85, 7.405, 19.67], [10.272, 0.406, 23.264], [4.974, 9.157, 21.305], [2.986, 9.243, 17.849], [2.073, 3.971, 17.912], [1.14, 3.901, 21.79], [2.58, 3.9, 23.317], [5.021, 7.405, 23.263], [8.976, 5.651, 22.89], [0.905, 0.426, 16.376], [7.831, 3.901, 23.319], [2.253, 2.151, 21.502], [9.965, 2.168, 19.298], [7.359, 7.413, 18.004], [3.413, 2.143, 17.596], [7.368, 4.087, 17.985], [3.652, 0.487, 19.574], [2.581, 0.4, 23.316], [1.77, 10.178, 11.257], [7.092, 7.429, 15.864], [0.852, 0.282, 19.612], [7.503, 2.152, 21.503], [3.725, 5.65, 22.891], [3.726, 9.149, 22.89], [6.39, 3.902, 21.792], [3.297, 5.604, 17.553], [9.993, 5.722, 19.21], [9.848, 9.146, 19.174], [2.253, 9.151, 21.502], [3.58, 3.887, 19.387], [4.72, 6.812, 15.232], [8.856, 3.836, 19.33], [0.808, 5.632, 17.707], [0.915, 2.201, 17.957], [6.096, 3.999, 19.662], [6.35, 2.289, 17.81], [6.019, 5.614, 17.587], [4.786, 2.184, 19.144], [1.14, 0.401, 21.791], [8.977, 2.151, 22.892], [10.272, 3.906, 23.26], [10.226, 2.158, 21.306], [8.803, 0.532, 19.321], [7.831, 7.401, 23.316], [1.141, 7.401, 21.788], [8.976, 9.151, 22.891], [2.58, 7.399, 23.314], [10.225, 9.16, 21.305], [10.224, 5.66, 21.305], [4.612, 9.147, 19.175], [0.34, 8.565, 17.499], [9.17, 1.96, 17.198], [2.093, 7.312, 17.944], [2.253, 5.649, 21.502], [2.227, 0.557, 18.104], [6.39, 7.401, 21.79], [6.121, 0.202, 19.265], [6.39, 0.4, 21.79], [8.552, 5.792, 17.75], [7.503, 5.65, 21.504], [10.272, 7.406, 23.261], [3.565, 7.351, 19.414], [3.726, 2.15, 22.892], [4.975, 2.157, 21.308], [5.021, 3.905, 23.263], [5.022, 0.402, 23.262], [4.974, 5.66, 21.307], [0.889, 3.977, 19.663], [6.988, 1.47, 12.78], [6.401, 5.545, 15.298], [7.054, 10.27, 13.978], [2.882, 6.54, 14.336], [9.871, 1.716, 14.748], [0.985, 3.335, 15.949], [9.432, 6.828, 13.639], [0.182, 4.276, 14.082], [8.802, 7.474, 19.523], [7.652, 2.676, 14.56], [8.581, 3.873, 13.188], [7.409, 6.248, 13.514], [7.538, 4.018, 15.98], [0.741, 8.893, 15.578], [5.496, 8.619, 17.304], [1.735, 8.821, 12.565], [5.516, 9.262, 14.62]]}, "run_times": ["melt and quench of 2 cells with the learned potential PET-MAD, 64 runs (162 atoms): 1,986 to 4,595 s each on 4 vCPUs (AMD EPYC, Intel Xeon).", "r²SCAN relaxation, 125 runs (162 atoms): 136 to 668 s each on 16 vCPUs (AMD EPYC, Intel Xeon).", "HSE06 single point, 4 runs (162 atoms): 524 to 683 s each on 16 vCPUs (AMD EPYC)."]}